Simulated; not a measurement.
{"formula": "Ta3.75V1.25Ge3", "space_group": "I4/mcm", "property": "random alloy", "of": {"alloy": "(Ta1-xVx)5Ge3", "x": 0.25}, "method": {"name": "r²SCAN on a special quasirandom cell of 64 atoms, at 0 K and without the entropy of mixing", "program": "The DFT code, and icet 4.0 for the arrangement", "known_error": "We have no test on such alloys, and in our tests on eight alloys of two metals, the mixing energy missed the measured or fitted one by 17 meV per atom on average, and by 48 in Cu–Au."}, "notes": ["In our tests on metals, r²SCAN made strong magnets' moments 14% too large on average, and gave moments to many that have no magnetic order, which can also shift a mixing energy.", "V is spread evenly over 2 kinds of site, though real atoms may prefer one.", "The formation energy is relative to bcc Ta, bcc V and diamond Ge."], "values": {"mixing_energy_meV_per_atom": 21.3, "interaction_parameter_eV_per_shared_site": 0.181, "formation_energy_eV_per_atom": -0.382, "net_spin_moment_μB_per_atom": 0.0, "mean_sizes_of_spin_moments_in_atomic_spheres_μB": {"V": 0.55}, "density_g_per_cm3": 12.57, "volume_Å3_per_atom": 15.86, "volume_above_vegards_law_percent": 0.5}, "structure": {"cell": {"a": 9.995, "c": 5.079}, "sites": [[{"Ta": 0.75, "V": 0.25}, "4b", 0, 0.5, 0.25], [{"Ta": 0.75, "V": 0.25}, "16k", 0.0749, 0.224, 0], ["Ge", "4a", 0, 0, 0.25], ["Ge", "8h", 0.1661, 0.6661, 0]], "relaxed_in": "r²SCAN", "starting_structure": "one between the relaxed Ta5Ge3 and V5Ge3, both begun in the structure of Ta5Ge3, which is a calculated one from the Materials Project"}, "ground_state": {"method": "r²SCAN", "program": "dft", "energy_above_hull_meV_per_atom": 49}, "notes_on_the_results": {"notes": ["Among measured and predicted phases the hull is of Ta5Ge3 (I4/mcm), TaVGe (Pnma) and Ge, and lies 28 meV per atom below the end members in this structure, from which the mixing energy is taken.", "The mixing energy takes the end members on the cell's own k-points, and would be 21.4 meV per atom with them on their usual meshes. In our tests on small cells of metals, the k-points left errors of up to 4 meV per atom in the mixing energy.", "The cell's spins were started in the antiferromagnetic order that was found for V5Ge3. No other start was tried, so a lower state may exist, and a real alloy's spins may be disordered. The mixing energy is taken from each end member's own lowest state, which for Ta5Ge3 has no moments.", "The structure is the supercell's average, in Ta5Ge3's symmetry, and the atoms lie up to 0.12 Å from its sites. A learned potential took the relaxation's first steps, and DFT finished it."]}, "run_times": {"this_property": ["r²SCAN single point, 5 runs (16 atoms): from 13 s (45 k-points, spin-polarised) to 53 s (360 k-points) on 4 vCPUs, summing to 2.3 min.", "r²SCAN relaxation (16 atoms, 160 k-points, 5 steps): 25 s on 4 vCPUs (Intel Xeon 6975P-C).", "r²SCAN single point with band energies (16 atoms, 160 k-points, bands at 129 k-points): 11 s on 16 vCPUs (AMD EPYC).", "r²SCAN single point with density of states (16 atoms, 81 k-points, 648-point k-mesh for the density of states): 30 s on 4 vCPUs (Intel Xeon Platinum 8488C).", "r²SCAN+SOC single point with density of states (16 atoms, 81 k-points, 648-point k-mesh for the density of states): 65 s on 4 vCPUs (Intel Xeon 6975P-C).", "The learned potential PET-OMat, first guess at the structure, which DFT may not use (16 atoms): 11 s on 4 vCPUs (AMD EPYC).", "r²SCAN single point, 6 runs (16 atoms): from 18 s (160 k-points, light settings) to 42 s (500 k-points) on 4 vCPUs (Intel Xeon), summing to 3.3 min.", "r²SCAN single point, 9 runs: from 14 s (16 atoms, 160 k-points, spin-polarised, light settings) to 26 min (64 atoms, 120 k-points, spin-polarised) on 16 vCPUs (Intel Xeon), summing to 33 min.", "r²SCAN relaxation, 4 runs: from 10 s (16 atoms, 160 k-points, 5 steps) to 18 min (64 atoms, 48 k-points, spin-polarised, 5 steps) on 16 vCPUs (Intel Xeon), summing to 19 min.", "r²SCAN single point with band energies (16 atoms, 384 k-points, bands at 166 k-points, spin-polarised): 60 s on 16 vCPUs (Intel Xeon).", "The learned potential PET-OMat, relaxations of the shaken end members, with the choice of their supercell (64 atoms): 15 s on 4 vCPUs (AMD EPYC).", "icet and the learned potential PET-OMat, search for a special quasirandom structure, and its relaxation to start DFT from (64 atoms): 20 s on 4 vCPUs (AMD EPYC).", "Together these used 15 vCPU-hours.", "Of these, the runs added for a random alloy's supercell (methods run: r²SCAN, a learned potential) used 15 vCPU-hours.", "A calculation may also rest on runs that weren't added for it.", "Its runs, timed or not, include those on its pure end members."]}}